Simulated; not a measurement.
{"formula": "BaTi2O5", "space_group": "Pnma", "property": "point defect", "of": {"defect": "interstitial Ba"}, "method": {"name": "r²SCAN supercell at one k-point, searched from several starting structures in PBEsol, relaxed in VASP, given its energies by single points in our DFT code, corrected for its size, and set against HSE06's band edges", "program": "VASP 6.6.1 for the supercells' structures, with our DFT code for their energies, our DFT code for the band edges and the permittivity, and pydefect 0.10.1 for the correction", "known_error": "This sort of defect wasn't checked systematically, but donors' levels deeper than 0.1 eV were 0.4 eV from measured ones on average, and anion vacancies' 0.6 eV; formation energies were 0.5 eV off for Schottky and Frenkel pairs, nearly all in halides, and a like calculation of neutral oxygen vacancies was 0.8 eV off. All those tests but the oxygen vacancies' had VASP's energies for the supercells, and not our DFT code's. The cells weren't relaxed again in our DFT code, which would usually change the energies only slightly. A capture's relaxation and emission peak are more sensitive to that."}, "notes": ["Charges from +2 to 0 were calculated, in a supercell of 96 atoms whose images lie 10.3 Å apart. There, at one mean-value k-point, away from Γ, VASP relaxed six defect structures with PBEsol, and then, with r²SCAN, the best at each charge that the defect held. A relaxation stops, often at its first step in the second functional, once it is predicted to gain under 4 meV more in the first or 8 meV in the second, and that gain is counted. One that runs out of steps may have up to 50 meV left. The size correction (after Kumagai and Oba) uses a static permittivity of 15 to 25 by axis.", "Only its likeliest places were calculated, so a lower one may have been missed. Only the nearest neighbours are listed, so longer bonds may be left out. In such a compound of Ti, HSE06's gap may be too wide as well as too narrow, and the levels' depths err with it. The edges' error also passes into the formation energies of charged states, and of those with a shallow or localised carrier.", "The remaining notes are on the crystal's structure and ground state.", "In a wide-gap oxide of Ti, V, Nb, Ta, Mo or W, the gap in r²SCAN is typically 0 to 15% below the measured edge of absorption, by our tests."], "caution": "Some of these results are doubtful; see the notes after them.", "structure": {"cell": {"a": 10.304, "b": 3.919, "c": 10.913}, "sites": [["Ba", "4c", 0.05, 0.25, 0.177], ["Ti", "4c", 0.1468, 0.25, 0.5923], ["Ti", "4c", 0.2662, 0.25, 0.8974], ["O", "4c", 0.0996, 0.25, 0.9246], ["O", "4c", 0.1992, 0.25, 0.417], ["O", "4c", 0.2654, 0.25, 0.7201], ["O", "4c", 0.3258, 0.25, 0.0694], ["O", "4c", 0.4893, 0.25, 0.8508]], "relaxed_in": "r²SCAN", "starting_structure": "a calculated one from the Materials Project"}, "values": {"host_band_gap_eV": 4.54, "stable_charges": [2, 1, 0], "further_charges_may_be_stable": true, "transition_levels": [{"charges": "+2/+1", "above_valence_band_eV": 3.87, "below_conduction_band_eV": 0.67, "kind": "electron localised at the defect"}, {"charges": "+1/0", "above_valence_band_eV": null, "below_conduction_band_eV": null}], "formation_energy_with_fermi_level_at_valence_band_top_eV": {"+2": -1.39, "+1": 2.48, "0": null}, "formation_energy_with_fermi_level_in_mid_gap_eV": 3.14, "growth_for_these_energies": {"favours_the_defect": "most", "chemical_potentials_from_elements_at_0_K_eV": {"Ba": -3.04}, "in_equilibrium_with": ["solid BaTiO₃ from the Materials Project", "solid Ba₄Ti₁₂O₂₇ from the Materials Project"]}, "opposite_growth": {"chemical_potentials_from_elements_at_0_K_eV": {"Ba": -5.82}, "in_equilibrium_with": ["O₂ gas at 1000 K and 1 bar", "solid Ba₄Ti₁₃O₃₀ from the Materials Project"], "adds_to_formation_energy_eV": 2.78}, "unpaired_electrons": {"+2": 0, "+1": 1}, "capture_of_a_carrier": {"charge_before": 1, "captures": "hole", "zero_phonon_line_eV": 3.87, "relaxation_energy_eV": 0.81, "mean_phonon_energy_meV": 79, "huang_rhys_factor": null, "classical_barrier_to_nonradiative_capture_eV": 2.89, "emission_peak_if_radiative_eV": 3.06, "emission_width_at_300_K_eV": 0.62}}, "ground_state": {"method": "r²SCAN", "program": "our DFT code", "energy_above_hull_meV_per_atom": 1, "magnetic_order": "none"}, "notes_on_the_results": {"notes": ["Aligned by the mean electrostatic potential, HSE06's valence-band top lies 0.69 eV below r²SCAN's, and its conduction-band bottom 0.57 eV above r²SCAN's, whose gap is 3.28 eV with the supercell's settings. Unless it is said below, a deep level stays put while those edges move, so its depth changes by that edge's shift.", "The formation energies and levels are from single points in our DFT code with r²SCAN, at the same k-point, on the structures that VASP relaxed: the perfect cell's and the defect's at a charge of +2, and also as the trapped electron distorts it. The elements' energies are our DFT code's too, as the chemical potentials are. The structures, the spins, the orbitals that decide which states count, the band masses and the relaxation that follows a capture are VASP's. So are r²SCAN's own gap and band edges above, and the energy by which the perfect crystal traps a carrier, which therefore compares only roughly with the energies here.", "At the level (+2/+1) the electron is localised on a single Ti (one with 5 O neighbours). Its energy is taken from the orbital that it fills, in the distorted cell with that orbital empty, since r²SCAN would spread it out, and moves with the conduction-band bottom from r²SCAN to HSE06. The level (+1/0) isn't given: a further electron may well be held like the one before it, but this method can't show how deeply. It isn't known whether the defect can turn negative.", "At a charge of +2, it has 5 O at 2.34 to 2.62 Å and 1 Ti at 2.82 Å, and 2 Ba atoms have moved 0.7 Å away from it. At a charge of +1 the defect has the localised electron. 79% of its orbital is on one Ti. The Ti's 5 bonds to O, of 1.73 to 2.05 Å, lengthen by between 0.03 and 0.12 Å. The Ti moves 0.18 Å relative to those neighbours.", "These energies put the crystal 1 meV per atom above its competing phases of other formulas, which is within the functional's error, so it is taken as level with them, which narrows the chemical potentials' range or fixes them. From its element at 0 K, whatever else that would form, it costs 3.04 eV less.", "At a charge of +1 the defect can capture a hole from the valence-band top, which frees 3.87 eV. The atoms then move, by 6.0 amu^½ Å in mass-weighted distance, and give 0.81 eV to phonons, so the emission peaks at 3.06 eV. Of that relaxation, 0.30 eV is the correction for the cell's size, mostly for the ions' polarisation beyond it. The motion and its forces are only those within the cell. By the forces that set off that motion, the phonons' mean energy is 79 meV, and so the Huang–Rhys factor is 10. That makes the band 0.59 eV wide at half its height in the cold, and 0.62 eV at 300 K. The two states' parabolas cross 2.9 eV up, which is the classical barrier to capture without light. Any error in HSE06's gap passes into these energies. Stiff modes rule the phonons' mean energy, and far softer ones the atoms' motion, so that Huang–Rhys factor can't be trusted. The hole is taken from its band's edge, though by this method it first traps itself in this crystal, by 0.64 eV, which would lower the zero-phonon line by as much. In our tests in GaN, this method's emission peaks were 0.15 to 0.9 eV too low.", "By this method an electron also traps itself in the perfect crystal, by perhaps 0.26 eV, so no more than the rest of its depth binds it to the defect.", "These numbers aren't settled, and are only for information. With the Fermi level at the valence-band top, the formation energy came out at 6.93 eV or less at a charge of 0. A bound isn't a run's energy, but that of the next charge with a weakly bound carrier added.", "O₂ is taken as no richer than at 1000 K and 1 bar, and all else is at 0 K. With the Fermi level less than 0.70 eV above the valence-band top its energy is below zero, so it would form until it had pushed the Fermi level back."]}, "run_times": {"this_property": ["Our DFT code, r²SCAN single point, 4 runs: from 22 s (32 atoms, 24 k-points) to 1.9 min (97 atoms, 1 k-point, charged cell) on 4 vCPUs, summing to 4.8 min.", "Our DFT code, HSE06 single point with band energies (32 atoms, 12 k-points, bands at 1 k-point): 1.8 min on 16 vCPUs (AMD EPYC).", "Our DFT code, r²SCAN single point with band energies (32 atoms, 48 k-points, bands at 4 k-points): 11 s on 16 vCPUs (AMD EPYC).", "Our DFT code, r²SCAN single point with band energies (32 atoms, 48 k-points, bands at 13 k-points): 2.0 min on 4 vCPUs (Intel Xeon).", "Our DFT code, r²SCAN DFPT Γ-point phonons, permittivity and Born charges with their ground state (32 atoms, 24 k-points, further k-points of its own for the field's response): 1.7 min on 16 vCPUs (AMD EPYC).", "pydefect, finite-size charge corrections, 13 runs: 2 to 9 s each on 4 vCPUs (AMD EPYC), summing to 47 s.", "Its runs, timed or not, include those on the perfect crystal, and any on an element, but not those behind its hull of competing phases."]}}